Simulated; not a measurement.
{"formula": "Ru2VSi", "space_group": "Fm-3m", "property": "relaxed structure and ground state", "method": {"name": "r²SCAN", "program": "dft", "in_general": "The crystal is relaxed with density functional theory in a plane-wave PAW code, using r²SCAN, a meta-GGA functional, with spin. DFT starts from a learned potential's guess (PET-MAD or PET-OMat) where that lies near the starting structure, and from the starting structure too where the guess goes far. A few collinear magnetic orders are tried wherever a moment survives, and the relaxation keeps the starting symmetry unless such an order lowers it. All this is at 0 K, for perfectly ordered crystals, without zero-point energy, spin–orbit coupling, a Hubbard U or long-range dispersion forces.", "caveats": ["In our tests r²SCAN made most magnetic metals' net moments too large, a few by over half. A weak moment can be several times too large, and even a large one may not be real."]}, "notes": ["In our tests r²SCAN made most magnetic metals' net moments too large, a few by over half. A weak moment can be several times too large, and even a large one may not be real."], "structure": {"cell": {"a": 5.897}, "sites": [["Ru", "8c", 0.25, 0.25, 0.25], ["V", "4a", 0, 0, 0], ["Si", "4b", 0.5, 0.5, 0.5]], "relaxed_in": "r²SCAN", "starting_structure": "a calculated one from the Materials Project", "before_relaxation": {"space_group": "Fm-3m", "cell": {"a": 5.907}, "sites": [["Ru", "8c", 0.25, 0.25, 0.25], ["V", "4a", 0, 0, 0], ["Si", "4b", 0.5, 0.5, 0.5]]}}, "values": {"volume_Å3_per_atom": 12.81, "density_g_per_cm3": 9.11, "formation_energy_eV_per_atom": -0.643, "cohesive_energy_eV_per_atom": 6.13, "band_gap_eV": 0.0, "magnetic_order": "antiferromagnetic", "net_spin_moment_μB_per_formula_unit": 0.0, "largest_atomic_spin_moment_μB": 0.94}, "notes_on_the_results": {"notes": ["Relaxed Ru₂VSi: space group Fm-3m, 4 atoms in the primitive cell, 12.81 Å³ per atom, 9.11 g/cm³", "Neighbours: Ru has 4 V at 2.55 Å, 4 Si at 2.55 Å and 6 Ru at 2.95 Å. V has 8 Ru at 2.55 Å and 6 Si at 2.95 Å. Si has 8 Ru at 2.55 Å and 6 V at 2.95 Å.", "Formation energy: −0.643 eV per atom, from hcp Ru (space group P6_3/mmc), bcc V (space group Im-3m) and Si (space group Fd-3m).", "Cohesive energy: 6.13 eV per atom, from free atoms. The elements' own are Ru 6.30, V 4.67, Si 4.67. The calculated values leave out spin–orbit coupling, which lowers the cohesive energy of this crystal by 0.12 eV per atom, to 6.01. That estimate has only the changes in the elements' own cohesive energies.", "Magnetism: undecided, since the lowest states are too close to rank with confidence. One has a net moment of 1.0 μB per formula unit, and the results here are for another, which is antiferromagnetic, with no net moment. Spins are opposed in 2/3 of the V–V pairs at 4.17 Å and in none at 5.90 Å. The spins form alternating (100) layers, 2.9 Å apart. The moments within atomic spheres, whose radii are about 0.4 of each atom's shortest bond and so grow with it, are V ±0.94 μB.", "This is the lowest state found from five collinear starts. On the structure relaxed from parallel spins, rougher runs with fewer k-points give the states these energies in meV per V, by the share of V–V pairs that are opposed: this order (2/3 at 4.17 Å and none at 5.90 Å), −2.1; parallel, 0; 2/3 at 4.17 Å and 1/3 at 5.90 Å, +11.4; half at 4.17 Å and all at 5.90 Å, +23. With each relaxed and with the full k-points, this state lies 3.0 meV per V below parallel spins. The list leaves out the state without moments, which lies at +177.", "Band gap (r²SCAN): none, so it is a metal. The density of states at the Fermi level, averaged over about 0.1 eV, is 0.51 per eV per atom."]}, "run_times": {"this_calculation": ["The learned potential PET-OMat, first guess at the structure, which DFT may not use (4 atoms): 7 s on 4 vCPUs (Intel Xeon).", "r²SCAN single point, 8 runs: from 3 s (4 atoms, 6×6×6 k-mesh, spin-polarised) to 32 s (8 atoms, 432 k-points, spin-polarised, light settings) on 4 vCPUs, summing to 1.8 min.", "r²SCAN single point (8 atoms, 2,048 k-points, spin-polarised): 16 s on 16 vCPUs (AMD EPYC).", "r²SCAN relaxation, 2 runs (4 atoms, spin-polarised, 4 steps): 5 s (9×9×9 k-mesh) and 17 s (16×16×16 k-mesh) on 4 vCPUs (Intel Xeon 6975P-C).", "r²SCAN relaxation (8 atoms, 2,048 k-points, spin-polarised, 4 steps): 22 s on 16 vCPUs (AMD EPYC).", "r²SCAN single point with band energies (8 atoms, 2,048 k-points, bands at 207 k-points, spin-polarised): 12 s on 16 vCPUs (AMD EPYC).", "Together these used 23 vCPU-minutes."]}}